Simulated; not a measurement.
{"formula": "Sc3AuN", "space_group": "C2/c", "property": "Bader charges", "method": {"name": "r²SCAN, with Bader's analysis of the density", "program": "our DFT code", "known_error": "In our tests on over 100 crystals, our DFT code's and VASP's mean charges of an element differed by 0.01 e in the median, and by about 0.3 e at most, in perchlorates, where our DFT code's match a calculation with all the electrons."}, "notes": ["A Bader charge is not an oxidation state: in a salt it's usually smaller, and in an alloy it also counts how the atoms share the space.", "Our own script averages the atoms' charges, and gives any maximum of the density on a bond between two like atoms of a non-metal or metalloid to those atoms.", "Electrons between the atoms, as in an electride, count as an atom's unless the density has a maximum there.", "The values leave out spin–orbit coupling."], "structure": {"cell": {"a": 10.767, "b": 6.189, "c": 6.166, "beta": 124.95}, "sites": [["Sc", "4e", 0, 0.7121, 0.25], ["Sc", "8f", 0.2319, 0.042, 0.2738], ["Au", "4e", 0, 0.2549, 0.25], ["N", "4c", 0.25, 0.25, 0]], "relaxed_in": "r²SCAN", "starting_structure": "a calculated one from the Open Quantum Materials Database"}, "values": {"mean_charges_e": {"Sc": 1.61, "Au": -2.81, "N": -2.01}, "mean_basin_volumes_Å3": {"Sc": 11.0, "Au": 36.7, "N": 14.4}}, "ground_state": {"method": "r²SCAN", "program": "our DFT code", "energy_above_hull_meV_per_atom": 0, "magnetic_order": "none"}, "run_times": {"this_property": ["Our DFT code, r²SCAN single point with Bader charges (10 atoms, 8×8×8 k-mesh): 11 s on 16 vCPUs (AMD EPYC)."]}}